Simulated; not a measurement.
{"formula": "MgCdSe2", "space_group": "R3m", "property": "point defect", "of": {"defect": "Li on Mg's site"}, "method": {"name": "DD-RSH-CAM supercell at one k-point, with the atoms held where r²SCAN+rVV10 left them after a search in PBEsol, and corrected for its size", "program": "VASP 6.6.1, with our DFT code for the band gap and the permittivities, and pydefect 0.10.1 for the correction", "known_error": "Four deep acceptors' levels were 0.4 to 1.2 eV deeper than measured."}, "notes": ["Charges from +1 to −1 were calculated, in a supercell of 48 atoms whose images lie 11.3 Å apart. There, at one mean-value k-point, away from Γ, VASP relaxed ten defect structures with PBEsol, and then, with r²SCAN+rVV10, the best at each charge that the defect held. A relaxation stops, often at its first step in the second functional, once it is predicted to gain under 4 meV more in the first or 8 meV in the second, and that gain is counted. One that runs out of steps may have up to 50 meV left. The size correction (after Kumagai and Oba) uses a static permittivity of 7.9 to 8.1 by axis.", "This Li has no valence electron left to give once the defect's charge is −1, so at +1 the further holes are on the host's atoms. Only the nearest neighbours are listed, so longer bonds may be left out.", "The remaining notes are on the crystal's structure and ground state.", "The gap in r²SCAN+rVV10 is typically 20 to 30% too narrow, by our tests."], "caution": "Some of these results are doubtful; see the notes after them.", "structure": {"cell": {"a": 4.256, "c": 20.802}, "sites": [["Mg", "3a", 0, 0, 0], ["Cd", "3a", 0, 0, 0.4979], ["Se", "3a", 0, 0, 0.3709], ["Se", "3a", 0, 0, 0.8768]], "relaxed_in": "r²SCAN+rVV10", "starting_structure": "a calculated one from the Alexandria database"}, "values": {"host_band_gap_eV": 3.02, "stable_charges": [1, -1], "further_charges_may_be_stable": true, "transition_levels": [{"charges": "+1/-1", "above_valence_band_eV": 0.64, "below_conduction_band_eV": 2.38}]}, "ground_state": {"method": "r²SCAN+rVV10", "program": "our DFT code", "energy_above_hull_meV_per_atom": 15, "magnetic_order": "none"}, "notes_on_the_results": {"notes": ["VASP then ran DD-RSH-CAM on three of the defect's structures and on the perfect cell, with the atoms held. Those are the states that were stable in r²SCAN or might become so, and the hybrid hasn't tested any other charge. The valence-band top is the perfect cell's highest level, moved by r²SCAN's step from its k-point to the true top, and the gap of 3.0 eV is DD-RSH-CAM's by our DFT code. DD-RSH-CAM's share of exact exchange falls from 100% at short range to 19% at long range, which is the inverse of the crystal's electronic permittivity, and is half way between at 0.4 Å.", "As the Fermi level rises through the gap, the defect's charge goes from +1 to −1. (+1/−1) lies 0.64 eV above the valence-band top and 2.38 eV below the conduction-band bottom. It takes more than one electron at once (negative U), and there the charge 0 lies 0.13 eV higher.", "Counting from the valence-band top, the study from r²SCAN+rVV10's energies, in HSE06's gap of 2.3 eV, has (0/−1) at 0.48 eV. That puts (0/−1) 1.83 eV below HSE06's conduction-band bottom. That study's energy at a charge of 0 isn't plain r²SCAN's, whose self-interaction tends to spread a carrier. The trapped hole's energy is taken from its orbital, as calculated in the same structure without that carrier.", "At a charge of −1, it has 4 Se at 2.53 Å, where Mg had 4 Se at 2.57 Å. At a charge of +1, it has 4 Se at 2.43 to 2.57 Å, where Mg had 4 Se at 2.57 Å, and lies 0.5 Å off the site, and 2 Se atoms have moved 0.9 Å off their sites, and two Se have formed a bond of 2.43 Å.", "With self-interaction taken out, the study in r²SCAN traps a hole 0.48 eV from the valence-band top, at a charge of 0. Methods can differ by half an eV or more on such a carrier, even on one structure.", "No starting structure put a second hole into the first one's distortion, so a state with two may lie lower than any here, which would deepen its level or add one.", "Another form of this crystal is 1 meV per atom lower, so this one may be unstable to a distortion that this supercell can't hold."]}, "run_times": {"this_property": ["Our DFT code, r²SCAN DFPT permittivity and Born charges with their ground state (4 atoms, 196 k-points, further k-points of its own for the field's response): 46 s on 4 vCPUs (AMD EPYC).", "Our DFT code, RPA@r²SCAN dielectric matrix at one q-point with its ground state (4 atoms, 4 k-points, 976 empty bands, 150 eV screening cutoff): 4 s on 16 vCPUs (AMD EPYC).", "Our DFT code, DD-RSH-CAM single point (4 atoms, 108 k-points): 14 s on 16 vCPUs (Intel Xeon).", "Our DFT code, r²SCAN single point, 2 runs (4 atoms): 6 s (108 k-points) and 9 s (392 k-points) on 4 vCPUs (AMD EPYC).", "Our DFT code, r²SCAN single point with band energies, 3 runs (4 atoms): from 6 s (108 k-points, bands at 3 k-points) to 9 s (108 k-points, bands at 68 k-points) on 4 vCPUs, summing to 21 s.", "Our DFT code, HSE06 single point (4 atoms, 108 k-points): 11 s on 16 vCPUs (Intel Xeon).", "Our DFT code, r²SCAN DFPT Γ-point phonons, permittivity and Born charges with their ground state (4 atoms, 196 k-points, further k-points of its own for the field's response): 69 s on 4 vCPUs (Intel Xeon).", "pydefect, finite-size charge corrections, 17 runs: 1 to 3 s each on 4 vCPUs, summing to 35 s.", "Its runs, timed or not, include those on the perfect crystal, and the semilocal search for the defect's structures."]}}